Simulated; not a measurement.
{"formula": "Sr2RhN2", "space_group": "I4/mmm", "property": "magnetic ground state among collinear orders", "method": {"name": "r²SCAN", "program": "dft", "known_error": "On metals with no moment on V to Ni or in an f shell in our tests, it told rightly whether a magnet has a net moment or is an antiferromagnet in 4 of 7, gave moments to 7 of 18 that have no magnetic order, and made weak magnets' moments several times too large. Its competing phases and elements may have used one too. Put on one zero, their energies agreed within 0.13 meV per atom in nine of ten, but about one magnetic run in fifty ended in another state."}, "notes": ["The moments are spins alone, and a site's is that within a sphere whose radius is about 0.4 of its atom's shortest bond.", "The polarisation is averaged over about 0.1 eV.", "r²SCAN can give a metal moments that are too large, or that the real one lacks, and can choose the wrong order."], "caution": "Some of these results are doubtful; see the notes after them.", "structure": {"cell": {"a": 3.864, "c": 12.699}, "sites": [["Sr", "4e", 0, 0, 0.3541], ["Rh", "2a", 0, 0, 0], ["N", "4e", 0, 0, 0.1459]], "relaxed_in": "r²SCAN", "starting_structure": "a calculated one, made by putting other elements into a structure from the Materials Project or the Crystallography Open Database and relaxing it with the learned potential PET-OMat"}, "values": {"magnetic_order": "ferromagnetic", "kind_of_order_is_decided_in_this_method": false, "net_moment_μB_per_formula_unit": 1.03, "magnetisation_T": 0.13, "site_moments_μB": {"Rh": 0.43, "N": 0.11}, "spin_polarisation_at_fermi_level_percent": 91, "list_of_orders": [{"order": "parallel spins", "energy_meV_per_magnetic_atom": 0}, {"order": "spins opposed in none of the Rh–Rh pairs at 3.86 Å and all at 6.91 Å", "energy_meV_per_magnetic_atom": 4.8}, {"order": "spins opposed in 1/4 of the Rh–Rh pairs at 3.86 Å and 1/4 at 6.91 Å", "energy_meV_per_magnetic_atom": 8.6}, {"order": "spins opposed in half of the Rh–Rh pairs at 3.86 Å and half at 6.91 Å", "energy_meV_per_magnetic_atom": 17.2}, {"order": "spins opposed in all of the Rh–Rh pairs at 3.86 Å and half at 6.91 Å", "energy_meV_per_magnetic_atom": 17.3}]}, "ground_state": {"method": "r²SCAN", "program": "dft", "energy_above_hull_meV_per_atom": 62}, "notes_on_the_results": {"notes": ["By their coarse meshes of k-points, the list's energies can be several meV off.", "The magnetic order is undecided, since the lowest states are too close to rank with confidence. One of them has opposed spins and no net moment, and the values are for another.", "This is the lowest state found from ten collinear starts. The list's distances and energies, per Rh, are from rougher runs with fewer k-points, on the structure relaxed from parallel spins. With the full k-points, and relaxed only where that promised a gain, the best other state lies 3.5 meV per Rh higher. The list leaves out the state without moments, which lies at +47.", "The Rh ions lie on a symmetry axis and, by a rough count from the net moment, may have their d level partly filled. Uniform strains that split it led to no clearly lower state, but no run started from a Jahn–Teller distortion that alternates from ion to ion. So r²SCAN could have missed a gap that needs such a distortion, or an order of the orbitals or charges.", "The ground state leaves out spin–orbit coupling, which is strong on Rh, and can change or remove the moments, and with them the order and any gap."]}}